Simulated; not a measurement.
{"conductor": "OsAl (CsCl type)", "space_group": "Pm-3m (221)", "shape": "a free-standing (111) film with both faces ending in Al", "atoms_in_the_bare_cut's_repeat": "Al3Os2", "nominal_thickness_nm_at_r²SCAN's_lattice": 0.43, "series": ["The (111) films of OsAl (CsCl type) with both faces ending in Al"], "about": "The ballistic conductance counts the channels that are open along the current, with the atoms at rest. It's the most that this perfect periodic structure could pass, with ideal contacts, and isn't a resistivity: a real line conducts far less once it's longer than a mean free path, and roughness can scatter its surface's states most.", "method": "Plane-wave PAW DFT in VASP, in r²SCAN, PBEsol, RPBE and PBEsol+SOC, at 450 eV, with the datasets Al and Os, about 15 Å of vacuum and no dipole correction. The structure is r²SCAN's, and in PBEsol and RPBE it's scaled evenly to that method's own bulk volume, without being relaxed again. PBEsol+SOC adds spin–orbit coupling to PBEsol's converged potential, without further self-consistency. The self-consistent run, which gives the work function, has a Gaussian smearing of 0.06 eV, and k-points that span 60 Å or more. In its fixed potential we took the bands and their slopes at 580 k-points in r²SCAN, on a mesh that is 3 times as fine near the Fermi level. Our own script then continued each level linearly across its cell of that mesh, found the chemical potential at 300 K, and averaged the number of open channels over the electrons' energies. The bulk's values are calculated likewise, along the same direction. The nominal thickness is that of a layer that holds the conductor's atoms at the bulk's mean volume for an atom. The excess energy is at 0 K, over as much of the bulk crystal as its atoms make, with the rest as Al metal. That is a lower bound, as the conductor may form a richer compound before it can stand beside that element. 1 fΩ m² is 10⁻¹⁵ Ω m², and one quantum is 77.5 µS.", "structure_found_by": "It's a flat cut through the crystal. It keeps r²SCAN's bulk lattice along its plane, in the shortest repeat. PBEsol relaxed all its atoms, both as cut and from a shaken start with no symmetry. The shaken one ended no lower, to within 4 meV, so r²SCAN then relaxed the other. Longer repeats and other packings weren't searched, so it needn't be the lowest form, and a real film might reconstruct or break up. r²SCAN's relaxation has 0.1 eV of smearing, and k-points that span 40 Å or more. With those it also tried a start with parallel moments and one with mixed signs. The cell is 0.011 eV lower with moments, so it was relaxed again with them, and the other methods start from those. Each method's final run also started from larger moments, whose state is taken, with no further relaxation, if it's over 3 meV lower. Another magnetic order may be lower still.", "tests": "Our sums gave free electrons' exact conductance within 1% in one, two and three dimensions, but they can miscount at a node or a small gap, usually upwards, unless the mesh there is very fine. Several metals' bulk conductances are within about 1% of those that a second code, our DFT code, gave by another method, and CoSi's and CuAl2's within 3%. A finer mesh moved most tested bulks' by at most about 1%. In seven films, of Cu, Ru, Mo, NiAl, MoP, CoSi and NbAs, a cutoff of 600 eV, 5 Å more vacuum, denser k-points or a finer mesh for the bands moved r²SCAN's conductance by at most 1.1%, its excess energy by 0.4% and its work function by 0.03 eV (0.7%). ", "lab_check": "The conductance hasn't been checked against measurements. The work functions missed our check, on 24 clean faces of ten elements, in films of 1.5 nm or more, against Derry, Kern and Worth's recommended values (as arXiv:1902.07811 quotes them). On average r²SCAN's were 0.28 eV (5.9%) off, PBEsol's 0.20 eV (4.2%) and RPBE's 0.41 eV (8.7%), mostly too low, where our mark was 5%. Their changes between faces were 38 to 43% off, against a mark of 35%, though about 89% had the right sign.", "doubts": ["Some of these results are doubtful; see the notes after them."], "results": {"r²SCAN": {"ballistic_conductance_along": {"[10-1]": {"in_quanta_of_2e2_over_h_per_nm_of_width": 5.38, "per_area_of_the_cross_section_per_fOhm_m2": 0.963, "the_bulk's_per_fOhm_m2": 1.36, "over_the_bulk's": 0.709, "quanta_with_the_chemical_potential_shifted_by_eV": {"-0.2": 3.55, "-0.1": 4.19, "+0.1": 5.82, "+0.2": 5.26}, "percent_in_the_up_spin": 44, "conductivity_over_the_bulk's_if_all_states_had_one_lifetime": 0.435}, "[1-21]": {"in_quanta_of_2e2_over_h_per_nm_of_width": 5.2, "per_area_of_the_cross_section_per_fOhm_m2": 0.932, "the_bulk's_per_fOhm_m2": 1.36, "over_the_bulk's": 0.683, "quanta_with_the_chemical_potential_shifted_by_eV": {"-0.2": 3.46, "-0.1": 4.06, "+0.1": 5.69, "+0.2": 5.15}, "percent_in_the_up_spin": 45, "conductivity_over_the_bulk's_if_all_states_had_one_lifetime": 0.435}}, "density_of_states_at_the_chemical_potential_per_eV_and_atom_of_the_conductor": 0.904, "the_bulk's_density_of_states": 0.623, "work_function_eV": 4.71, "excess_energy_eV_per_atom": 0.875, "excess_energy_per_nominal_surface_J_m2": 2.25, "moments_in_the_atoms'_spheres_muB": {"least": -0.01, "most": 0.52, "sum": 1.02}}, "PBEsol": {"lengths_scaled_by": 0.9991, "ballistic_conductance_along": {"[10-1]": {"in_quanta_of_2e2_over_h_per_nm_of_width": 5.88, "per_area_of_the_cross_section_per_fOhm_m2": 1.05, "the_bulk's_per_fOhm_m2": 1.37, "over_the_bulk's": 0.769, "quanta_with_the_chemical_potential_shifted_by_eV": {"-0.2": 6.76, "-0.1": 6.46, "+0.1": 5.37, "+0.2": 4.87}, "conductivity_over_the_bulk's_if_all_states_had_one_lifetime": 0.472}, "[1-21]": {"in_quanta_of_2e2_over_h_per_nm_of_width": 5.72, "per_area_of_the_cross_section_per_fOhm_m2": 1.03, "the_bulk's_per_fOhm_m2": 1.38, "over_the_bulk's": 0.743, "quanta_with_the_chemical_potential_shifted_by_eV": {"-0.2": 6.45, "-0.1": 6.23, "+0.1": 5.22, "+0.2": 4.75}, "conductivity_over_the_bulk's_if_all_states_had_one_lifetime": 0.472}}, "density_of_states_at_the_chemical_potential_per_eV_and_atom_of_the_conductor": 0.846, "the_bulk's_density_of_states": 0.643, "work_function_eV": 4.78, "excess_energy_eV_per_atom": 0.9, "excess_energy_per_nominal_surface_J_m2": 2.32, "moments_in_the_atoms'_spheres_muB": "none"}, "RPBE": {"lengths_scaled_by": 1.0117, "ballistic_conductance_along": {"[10-1]": {"in_quanta_of_2e2_over_h_per_nm_of_width": 5.97, "per_area_of_the_cross_section_per_fOhm_m2": 1.06, "the_bulk's_per_fOhm_m2": 1.33, "over_the_bulk's": 0.793, "quanta_with_the_chemical_potential_shifted_by_eV": {"-0.2": 6.48, "-0.1": 6.53, "+0.1": 5.41, "+0.2": 4.83}, "conductivity_over_the_bulk's_if_all_states_had_one_lifetime": 0.489}, "[1-21]": {"in_quanta_of_2e2_over_h_per_nm_of_width": 5.79, "per_area_of_the_cross_section_per_fOhm_m2": 1.02, "the_bulk's_per_fOhm_m2": 1.34, "over_the_bulk's": 0.764, "quanta_with_the_chemical_potential_shifted_by_eV": {"-0.2": 6.19, "-0.1": 6.29, "+0.1": 5.23, "+0.2": 4.73}, "conductivity_over_the_bulk's_if_all_states_had_one_lifetime": 0.489}}, "density_of_states_at_the_chemical_potential_per_eV_and_atom_of_the_conductor": 0.905, "the_bulk's_density_of_states": 0.683, "work_function_eV": 4.62, "excess_energy_eV_per_atom": 0.763, "excess_energy_per_nominal_surface_J_m2": 1.92, "moments_in_the_atoms'_spheres_muB": "none"}, "PBEsol+SOC": {"lengths_scaled_by": 0.9991, "ballistic_conductance_along": {"[10-1]": {"in_quanta_of_2e2_over_h_per_nm_of_width": 4.99, "per_area_of_the_cross_section_per_fOhm_m2": 0.894, "the_bulk's_per_fOhm_m2": 1.25, "over_the_bulk's": 0.715, "quanta_with_the_chemical_potential_shifted_by_eV": {"-0.2": 6.01, "-0.1": 5.76, "+0.1": 5.35, "+0.2": 4.5}, "conductivity_over_the_bulk's_if_all_states_had_one_lifetime": 0.425}, "[1-21]": {"in_quanta_of_2e2_over_h_per_nm_of_width": 4.93, "per_area_of_the_cross_section_per_fOhm_m2": 0.883, "the_bulk's_per_fOhm_m2": 1.25, "over_the_bulk's": 0.707, "quanta_with_the_chemical_potential_shifted_by_eV": {"-0.2": 5.88, "-0.1": 5.71, "+0.1": 5.23, "+0.2": 4.42}, "conductivity_over_the_bulk's_if_all_states_had_one_lifetime": 0.425}}, "density_of_states_at_the_chemical_potential_per_eV_and_atom_of_the_conductor": 0.845, "the_bulk's_density_of_states": 0.63}}, "agreement_on_the_conductance_per_area": {"[10-1]": {"range_across_methods_as_percent_of_their_mean": 16, "it_is": "below the bulk's in every method"}, "[1-21]": {"range_across_methods_as_percent_of_their_mean": 15, "it_is": "below the bulk's in every method"}}, "inside_the_film": {"about": "In r²SCAN. The shares of the conductance along [10-1] weigh each state by its projections on the atoms' spheres, which favour d orbitals.", "layers": 5, "spacings_of_the_top_layers_in_the_bulk_and_here_A": [[0.865, 0.676], [0.865, 0.923], [0.865, 0.923]], "percent_of_the_conductance_by_layer_from_the_top": [["Al", 3.7], ["Os", 45.0], ["Al", 2.6], ["Os", 45.0], ["Al", 3.7]]}, "structure_in_r²SCAN": {"repeat_A": [[4.2392, 0.0, 0.0], [2.1196, 3.6713, 0.0]], "currents'_directions": {"[10-1]": [1.0, 0.0, 0.0], "[1-21]": [0.0, -1.0, 0.0]}, "atoms_A": [["Al", 4.239, 2.448, 7.651], ["Os", 0.0, 0.0, 8.327], ["Al", 2.12, 1.224, 9.25], ["Os", 4.239, 2.448, 10.173], ["Al", 0.0, 0.0, 10.849]], "their_moments_muB": [0.0, 0.58, 0.0, 0.58, 0.0]}, "notes_on_the_results": {"doubts": ["It has moments in r²SCAN, unlike the bulk in these runs. r²SCAN tends to overestimate a metal's moments, so they may be too large or spurious.", "The methods differ by over half on the largest moment, which is part of their spread."]}, "run_times": ["r²SCAN relaxation of a bulk crystal, in VASP, 3 runs (1 to 2 atoms): 12 to 28 s each on 16 vCPUs (AMD EPYC).", "r²SCAN bands of a bulk crystal, in VASP (2 atoms): 427 s on 16 vCPUs (AMD EPYC).", "PBEsol relaxation of a bulk crystal, in VASP, 4 runs (1 to 2 atoms): 6 to 10 s each on 16 vCPUs (AMD EPYC, Intel Xeon).", "PBEsol bands of a bulk crystal, in VASP (2 atoms): 176 s on 16 vCPUs (AMD EPYC).", "RPBE relaxation of a bulk crystal, in VASP, 4 runs (1 to 2 atoms): 6 to 12 s each on 16 vCPUs (AMD EPYC).", "RPBE bands of a bulk crystal, in VASP (2 atoms): 134 s on 16 vCPUs (Intel Xeon).", "PBEsol bands with spin–orbit coupling of a bulk crystal, in VASP (2 atoms): 697 s on 16 vCPUs (AMD EPYC).", "PBEsol relaxation of a film, in VASP, 2 runs (5 atoms): 48 to 96 s each on 16 vCPUs (AMD EPYC, Intel Xeon).", "r²SCAN relaxation of a film, in VASP, 2 runs (5 atoms): 65 to 447 s each on 16 vCPUs (AMD EPYC, Intel Xeon).", "r²SCAN single point of a film, in VASP, 3 runs (5 atoms): 191 to 550 s each on 16 vCPUs (AMD EPYC).", "r²SCAN bands of a film, in VASP (5 atoms): 1,559 s on 16 vCPUs (Intel Xeon).", "r²SCAN single point of a bulk crystal, in VASP, 2 runs (1 to 2 atoms): 20 to 96 s each on 16 vCPUs (AMD EPYC).", "PBEsol bands of a film, in VASP (5 atoms): 492 s on 16 vCPUs (AMD EPYC).", "PBEsol single point of a film, in VASP (5 atoms): 50 s on 16 vCPUs (AMD EPYC).", "PBEsol single point of a bulk crystal, in VASP, 2 runs (1 to 2 atoms): 5 to 34 s each on 16 vCPUs (AMD EPYC).", "RPBE bands of a film, in VASP (5 atoms): 592 s on 16 vCPUs (AMD EPYC).", "RPBE single point of a film, in VASP (5 atoms): 81 s on 16 vCPUs (AMD EPYC).", "RPBE single point of a bulk crystal, in VASP, 2 runs (1 to 2 atoms): 37 to 38 s each on 16 vCPUs (AMD EPYC).", "PBEsol bands with spin–orbit coupling of a film, in VASP (5 atoms): 1,825 s on 16 vCPUs (Intel Xeon)."]}